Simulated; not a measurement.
{"formula": "Ti4NSe5", "space_group": "C2/m", "property": "optical response and colour of a metal", "method": {"name": "r²SCAN", "program": "dft", "known_error": "In our tests on 21 metals, its reflectance near 633 nm missed the measured one by 4 percentage points in the median, but by 19 to 28 in copper, TiN and AuAl₂, and in an earlier test by 38 in VN."}, "notes": ["The spectrum is that of independent particles, without local fields or spin–orbit coupling. The free electrons' damping isn't calculated, but taken as 0.1 eV. The transitions between bands are smeared by 0.1 eV, and their lifetimes, which would smooth peaks and dips, are left out.", "A reflectance is a flat surface's at normal incidence, and the colour is that of its mirror reflection in daylight. They and ε are means over polarisations. The film is free-standing and has that mean ε, and the sunlight is AM1.5G. The sphere is far smaller than the wavelength, and a value for a range is a mean over photon energy. The dip is the lowest clear local minimum from 390 to 750 nm, and its place is only rough.", "The lowest plasmon is taken as the first energy at which ε₁ rises through zero with an ε₂ under 2, or under 5 if that zero is sharp. The strongest peak of energy loss can lie far higher. Over 8 eV ε₁ often grazes zero, so the plasmon can be many eV wide, and another zero could have counted. Its energy hasn't been tested against measurement."], "structure": {"cell": {"a": 15.707, "b": 3.39, "c": 7.048, "beta": 102.41}, "sites": [["Ti", "4i", 0.1341, 0, 0.0666], ["Ti", "4i", 0.4991, 0, 0.2124], ["N", "2a", 0, 0, 0], ["Se", "2c", 0, 0, 0.5], ["Se", "4i", 0.3335, 0, 0.1724], ["Se", "4i", 0.3385, 0, 0.6677]], "relaxed_in": "r²SCAN", "starting_structure": "a calculated one from the Alexandria database"}, "values": {"unscreened_plasma_energy_of_free_electrons_eV": 2.31, "least_unscreened_plasma_energy_over_polarisations_eV": 0.94, "polarisation_of_plasmon_and_onset": "in the direction in which the crystal conducts best", "lowest_plasmon_eV": 20.38, "interband_onset_eV": null, "reflectance_percent": {"450 nm": 30, "550 nm": 42, "633 nm": 48, "650 nm": 48}, "permittivity_at_633_nm": {"ε1": 3.8, "ε2": 15}, "dip_in_reflectance": {"wavelength_nm": 460, "reflectance_percent": 30}, "interband_ε2": {"0.5 eV": 9.9, "0.75 eV": 11, "1 eV": 14, "1.25 eV": 19, "1.5 eV": 19, "2 eV": 15, "3 eV": 8.3, "5 eV": 7.9}, "colour_CIELAB": {"L*": 71, "a*": 3, "b*": 14, "C*": 14}, "sunlight_absorbed_by_an_opaque_piece_percent": 56, "daylight_through_a_10_nm_film_percent": 39, "width_of_hyperbolic_range_eV": 0.18, "absorption_of_a_small_sphere_in_water_um2_per_um3": {"400 to 700 nm": 17, "700 to 1350 nm": 5.1}, "mean_interband_ε2_from_800_to_2500_nm": 15}, "ground_state": {"method": "r²SCAN", "program": "dft", "energy_above_hull_meV_per_atom": 118, "magnetic_order": "none"}, "notes_on_the_results": {"notes": ["The free electrons' plasma energy is 2.31 eV (3.5 along b, 1.6 at 7° from c and 0.9 nearly perpendicular to the bc plane). The plasmon is given for light polarised in the direction in which the crystal conducts best. That polarisation's ε₁ first rises through zero at 0.92 eV, but with an ε₂ of 17 that is too damped to count as a plasmon. The lowest zero that is sharp, or has little loss, is the plasmon at 20.38 eV.", "Up to 8 eV, the mean ε₂ of the transitions between bands has local peaks of 18 at 1.3 eV and 11 at 4.3 eV. For light polarised in the direction in which the crystal conducts best, the ε₂ of the transitions between bands is already over 1 at 0.3 eV, the lowest energy that is looked at, so no onset is given. A clear window, in which it stays under 1 just above the plasmon, is looked for only where the plasmon lies under 5 eV.", "At 633 nm, by axis, ε is −2.1 + 11i along b, 2.1 + 19i along c and 11 + 15i perpendicular to the bc plane. Depending on the polarisation, the reflectance runs from 44 to 51%, a contrast of 8 points by the unrounded values.", "Between 0.5 and 5 eV, a small sphere of it in water absorbs with its most prominent peak at 2.44 eV, where its cross-section for each volume is 23 μm² per μm³ and ε is 0.23 + 6.2i for the polarisation that absorbs most. By 5 eV that cross-section has risen further, to 56. The sphere's plasmon needs ε₁ near −3.5 and a small ε₂.", "From 0.37 eV to 0.55 eV the crystal is hyperbolic: ε₁ is negative for one polarisation and positive for another, and in both larger in size than ε₂. The loss matters least at 0.42 eV, where ε is −56 + 32i along b and 14 + 7.7i at 24° from c. Its lower end is set by the positive ε₁, and just beyond it ε is 9.1 + 10i at 45° from c. Its upper end is set by the negative ε₁, and just beyond it ε is −23 + 23i along b."]}, "run_times": {"this_property": ["r²SCAN single point with independent-particle optics (10 atoms, 405 k-points, 141 bands, k·p interpolation between the k-points): 45 s on 16 vCPUs (AMD EPYC)."]}}